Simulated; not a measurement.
{"reaction": "[Co(H₂O)₆]²⁺ + C₁₀H₁₂N₂O₈⁴⁻ ⇌ [Co(C₁₀H₁₂N₂O₈)(H₂O)]²⁻ + 5 H₂O", "what": "Binding of C₁₀H₁₂N₂O₈⁴⁻, to give Co(II) with 1 × ethylenediaminetetraacetate, at a net charge of −2", "ligand": {"name": "ethylenediaminetetraacetate", "as_a_neutral_molecule": "C₁₀H₁₆N₂O₈", "SMILES_without_its_movable_protons,_and_with_its_donors_numbered": "[O-:3]C(=[O:7])C[N:1](CC([O-:4])=[O:8])CC[N:2](CC([O-:5])=[O:9])CC([O-:6])=[O:10]"}, "about": "An equilibrium in water at 25 °C and infinite dilution, of the sort that decides what wet etches, cleans and polishes dissolve and keep in solution. A complex here has one central atom, and is given in its lowest form found, with whatever number of bound waters that has. Ions and ligands are crossed to fill series, so many of these species would really precipitate, polymerise or react further, or form too slowly to be seen, and none of that is considered.", "series": ["Binding of C₁₀H₁₂N₂O₈⁴⁻, to give M(II) with 1 × ethylenediaminetetraacetate, at a net charge of −2", "Binding of L, with a charge of −4, to give Co(II) with 1 × L, at a net charge of −2", "Binding of C₁₀H₁₂N₂O₈⁴⁻, to give Co(II) with n × ethylenediaminetetraacetate, at a net charge of +2 − 4n"], "method": {"solvent": "There are two models of the water, both inside a continuum. The fuller one gives each solute 12 explicit outer waters, beyond any that are bound to its centre. The other has no outer waters. The continuum has no hydrogen bonds, and hydrates small or highly charged ions too weakly, so without outer waters a reaction that neutralises charge is often too favourable by many powers of ten.", "structures": "The learned potential OrbMol-v2, with a cheap continuum and corrections from DFT, searched the number of bound waters, the donors, the protons' places, the shape and the conformation. The lowest forms were then relaxed in B3LYP-D4 by PySCF, in C-PCM water with SMD's radii, with def2-SVP on H to F, def2-TZVP on heavier atoms (less the main groups' f functions), and diffuse functions on N, chalcogens and halogens. They were ranked by their free energy in ωB97M-V, the main method, less 8 kJ/mol for each bound water, which is our estimate of its gain from outer waters. The lowest was given outer waters, as were any close second and any likely form with one or two more bound waters, which may last only among outer ones. The lowest of those was then taken, by that method and the potential's vibrations, or by DFT's own where those were in doubt. It's used in every method. The model with no outer waters uses the form from which that cluster was begun, which needn't be its own lowest. Except under its clusters, a species is described below as it is with no outer waters.", "outer_waters": "The learned potential searched about 250 arrangements of the outer waters on that form, and B3LYP-D4 relaxed the whole of the likeliest cluster in which the solute keeps its protons and ligands. Its vibrations are from one-sided differences of DFT's forces, less the potential's estimate of their anharmonic error. A solute X has the chemical potential of X(H₂O)₁₂, less that of (H₂O)₁₂ at a twelfth of the liquid's concentration. One minimum so stands for the liquid's many arrangements. Bound waters may come off as it relaxes, which leaves more than 12 outer ones, and those further ones are subtracted at water's own chemical potential. The solute's conformation isn't searched again among the waters, so it may keep an inner hydrogen bond that they would really open. A free ligand, or an ion with only water's ligands, usually has the mean of two or three independent searches. Any CCSD(T) value with outer waters is ωB97M-V's, plus what CCSD(T) changes in the reaction without them, in which each proton is for this counted as H₃O⁺ less H₂O. There is none if a species has another form among the waters.", "free_energies": "All methods share the terms for nuclear motion: a rigid rotor with B3LYP-D4's unscaled harmonic vibrations, from differences of its forces, with Grimme's free-rotor entropy for modes under about 100 cm⁻¹. Small imaginary wavenumbers, which waters' nearly free turns often give, count as real. The terms include the spin's multiplicity and the symmetry number, which for a complex and its clusters is that of its donors on the nearest ideal polyhedron, halved if it's chiral and its ligand isn't. A linear complex has the whole molecule's, if that is larger. Other forms, conformers and orbital degeneracy aren't counted. Solutes are at 1 mol/L, and water is the pure liquid.", "stand_ins": "So it searched again, with a closed-shell element standing in for the centre, for the forms and outer waters of [Co(C₁₀H₁₂N₂O₈)(H₂O)]²⁻. DFT relaxed both results with the real element, and the second was taken if it was clearly lower or a new form.", "energies": "Final energies are single points by PySCF, in the def2-TZVPD basis with density fitting, in SMD's continuum of water at 25 °C, with SMD18's radii for Br and I and at least 2 Å for each metal. Elements past Kr have def2's scalar-relativistic core potentials, and there is no other relativity, no spin–orbit coupling and no counterpoise correction. The second continuum is C-PCM, with 1.2 times the van der Waals radii (1.32 Å for H, and at least 2.4 Å for metals) and no surface tensions. The values in a vacuum are on the same structures. There most ions with two or more negative charges don't bind their last electrons, which only the basis holds in. Open shells are unrestricted. Several fillings of the centre's open shell were tried where its levels lie close.", "water": "With outer waters, a water molecule's chemical potential is the step from (H₂O)₁₂ to (H₂O)₁₃, by the means of about 16 searches of each. Without them, it's that of one molecule in the continuum, at 55.34 mol/L.", "properties": "Charges, spins and Wiberg's bond orders are of ωB97M-V's orbitals in SMD, in intrinsic atomic orbitals that are built on the free atoms' Hartree–Fock orbitals. The frontier levels are that calculation's too, where the lowest empty one is often a diffuse state, and the dipole is about the centre of mass.", "tests": "Of 464 species that were searched again with twice the starts, 13 came out over 14 kJ/mol lower with outer waters, which is 2.5 powers of ten in a constant, and 13 as much higher. The largest fall was 25 kJ/mol. Of 925 searches of outer waters on ions that had several, 1 ended over 25 kJ/mol above their middle one, or the lower of two. Such a stray is left out, but wouldn't be noticed in a complex with a ligand, which nearly always has only one. In 189 reactions with no outer waters, ωB97M-V/def2-QZVPPD was 2.9 kJ/mol from the main method on average (4.2% of their free energies' mean size). In 189 reactions with no outer waters, ωB97M-V by Psi4 was 0.9 kJ/mol from the main method on average (1.3% of their free energies' mean size).", "runs": "The runs below include those on rival forms, whose warnings needn't apply to the forms that are used."}, "results": [{"model": "with 12 outer waters", "equation": "[Co(H₂O)₆]²⁺ + C₁₀H₁₂N₂O₈⁴⁻ ⇌ [Co(C₁₀H₁₂N₂O₈)(H₂O)]²⁻ + 5 H₂O", "known_error": "Against 553 binding constants that were measured, or follow from measured constants, ωB97M-V's values with 12 outer waters were 2.5 powers of ten off on average (50% of their mean size), with a mean error of +1.8. The other methods' average misses were: PBE0-D3(BJ) 3.3, r²SCAN-D4 2.9, CCSD(T) 2.5 (on 131). Between like-charged cases that differ only in the ion or the ligand, the 2741 changes were off by 67% of their measured mean size, and 92% of the 1754 of a power of ten or more had the right sign. Within one oxidation state, the 2708 changes were off by 67% of their measured mean size, and 92% of the 1736 of a power of ten or more had the right sign. The check of ωB97M-V, whose marks were 2 powers of ten, 50% and 85%, was missed. For the 80 with a ligand that we class, like this one, as binding by three or more donors, the mean error was +6.2, with a standard deviation of 4.0. For the 20 with this case's charges, the mean error was +9.3, with a standard deviation of 4.6. For the 52 with this ion, the mean error was +2.8, with a standard deviation of 2.4. For the 21 with this ligand, the mean error was +11.7, with a standard deviation of 2.4.", "scatter": "Independent searches of one solute's outer waters scatter by about 6 kJ/mol, which here is a standard deviation of about 1.3 in the value.", "log₁₀ K of binding": {"ωB97M-V": 33.8, "PBE0-D3(BJ)": 35.2, "r²SCAN-D4": 36.9}, "agreement": "The 3 methods agree in sign, and span 3.1, or 9% of ωB97M-V's value. They share the structures and the model of the water, whose errors aren't in that spread."}, {"model": "with no outer waters", "equation": "[Co(H₂O)₆]²⁺ + C₁₀H₁₂N₂O₈⁴⁻ ⇌ [Co(C₁₀H₁₂N₂O₈)(H₂O)]²⁻ + 5 H₂O", "known_error": "Against 553 binding constants that were measured, or follow from measured constants, ωB97M-V's values with no outer waters were 9.3 powers of ten off on average (185% of their mean size), with a mean error of +9.3. The other methods' average misses were: PBE0-D3(BJ) 10.0, r²SCAN-D4 10.1, LC-ωPBE-D3(BJ) 10.4, CCSD(T) 9.1 (on 188). Between like-charged cases that differ only in the ion or the ligand, the 2741 changes were off by 121% of their measured mean size, and 93% of the 1754 of a power of ten or more had the right sign. Within one oxidation state, the 2708 changes were off by 120% of their measured mean size, and 93% of the 1736 of a power of ten or more had the right sign. The check of ωB97M-V, whose marks were 2 powers of ten, 50% and 85%, was missed. For the 80 with a ligand that we class, like this one, as binding by three or more donors, the mean error was +16.8, with a standard deviation of 9.9. For the 20 with this case's charges, the mean error was +22.1, with a standard deviation of 4.2. For the 52 with this ion, the mean error was +7.8, with a standard deviation of 5.1. For the 21 with this ligand, the mean error was +27.0, with a standard deviation of 9.8.", "log₁₀ K of binding": {"ωB97M-V": 43.8, "PBE0-D3(BJ)": 43.4, "r²SCAN-D4": 44.3, "LC-ωPBE-D3(BJ)": 46.4}, "agreement": "The 4 methods agree in sign, and span 3.0, or 7% of ωB97M-V's value. They share the structures and the model of the water, whose errors aren't in that spread.", "in_another_continuum": {"ωB97M-V in C-PCM": 54.8}}], "free_energy's_parts_kJ_per_mol": {"ωB97M-V energy in a vacuum": -2538.0, "ωB97M-V SMD solvation": 2361.0, "B3LYP-D4 nuclear motion, with spin and symmetry": -72.8, "total with no outer waters": -249.8, "ωB97M-V change to the model with outer waters": 56.7, "total with 12 outer waters": -193.1}, "species": [{"species": "[Co(H₂O)₆]²⁺", "spin": "quartet", "spins_tried": ["quartet"], "ωB97M-V_⟨S²⟩": 3.754, "coordination_number": 6, "shape": "octahedral", "bonds_to_the_centre": [{"donor": "H₂O", "B3LYP-D4_lengths_Å": [2.112, 2.113, 2.113, 2.126, 2.126, 2.126], "ωB97M-V_bond_orders": [0.16, 0.16, 0.16, 0.16, 0.16, 0.16]}], "ωB97M-V_charges_e": {"Co": 1.44, "H₂O, on average": 0.09}, "ωB97M-V_spin_on_the_centre": 2.8, "most_positive_proton": {"on": "O", "ωB97M-V_charge_e": 0.436, "B3LYP-D4_bond_length_Å": 0.971}, "ωB97M-V_levels_eV": {"highest filled": -10.672, "lowest empty": 0.311}, "ωB97M-V_dipole_D": 8.37, "ωB97M-V_SMD_solvation_energy_kJ_per_mol": -928.8, "B3LYP-D4_zero_point_energy_kJ_per_mol": 384.8, "B3LYP-D4_symmetric_stretch_of_the_bonds_to_the_centre_cm⁻¹": 346, "symmetry_number": 24, "searched": {"relaxations by the learned potential": 396, "constitutions ranked by DFT": 13, "forms that DFT began to relax": 12}, "other_forms": [{"form": "[Co(H₂O)₅]²⁺", "spin": "quartet", "shape": "trigonal bipyramidal", "donors": {"H₂O": 5}, "free_energy_above_it_with_no_outer_waters_kJ_per_mol": {"ωB97M-V": 27.5, "PBE0-D3(BJ)": 23.6, "r²SCAN-D4": 29.8, "LC-ωPBE-D3(BJ)": 21.7}}], "its_clusters_with_outer_waters": [{"hydrogen_bonds_given_to_the_outer_waters": 12, "hydrogen_bonds_taken_from_them": 6, "ωB97M-V_charge_on_them_e": 0.52, "B3LYP-D4_bonds_to_the_centre_Å": {"H₂O": [2.138, 2.142, 2.143, 2.153, 2.156, 2.156]}, "ωB97M-V_chemical_potential_less_that_with_no_outer_waters_kJ_per_mol": -12.3}, {"hydrogen_bonds_given_to_the_outer_waters": 12, "hydrogen_bonds_taken_from_them": 3, "ωB97M-V_charge_on_them_e": 0.63, "B3LYP-D4_bonds_to_the_centre_Å": {"H₂O": [2.072, 2.134, 2.137, 2.148, 2.15, 2.172]}, "ωB97M-V_chemical_potential_less_that_with_no_outer_waters_kJ_per_mol": -23.4}, {"hydrogen_bonds_given_to_the_outer_waters": 12, "hydrogen_bonds_taken_from_them": 4, "ωB97M-V_charge_on_them_e": 0.59, "B3LYP-D4_bonds_to_the_centre_Å": {"H₂O": [2.073, 2.13, 2.151, 2.156, 2.162, 2.167]}, "ωB97M-V_chemical_potential_less_that_with_no_outer_waters_kJ_per_mol": -14.9}]}, {"species": "C₁₀H₁₂N₂O₈⁴⁻", "spin": "singlet", "ωB97M-V_most_negative_donor's_charge_e": -0.8, "ωB97M-V_levels_eV": {"highest filled": -7.867, "lowest empty": 1.064}, "ωB97M-V_dipole_D": 9.21, "ωB97M-V_SMD_solvation_energy_kJ_per_mol": -2376.1, "B3LYP-D4_zero_point_energy_kJ_per_mol": 605.6, "symmetry_number": 1, "searched": {"relaxations by the learned potential": 352, "constitutions ranked by DFT": 1, "forms that DFT began to relax": 5}, "its_clusters_with_outer_waters": [{"hydrogen_bonds_given_to_the_outer_waters": 0, "hydrogen_bonds_taken_from_them": 13, "ωB97M-V_charge_on_them_e": -1.1, "ωB97M-V_chemical_potential_less_that_with_no_outer_waters_kJ_per_mol": -44.9}, {"hydrogen_bonds_given_to_the_outer_waters": 0, "hydrogen_bonds_taken_from_them": 13, "ωB97M-V_charge_on_them_e": -1.1, "ωB97M-V_chemical_potential_less_that_with_no_outer_waters_kJ_per_mol": -43.7}, {"hydrogen_bonds_given_to_the_outer_waters": 0, "hydrogen_bonds_taken_from_them": 13, "ωB97M-V_charge_on_them_e": -1.13, "ωB97M-V_chemical_potential_less_that_with_no_outer_waters_kJ_per_mol": -47.0}]}, {"species": "[Co(C₁₀H₁₂N₂O₈)(H₂O)]²⁻", "spin": "quartet", "spins_tried": ["quartet"], "ωB97M-V_⟨S²⟩": 3.756, "coordination_number": 7, "shape": "capped trigonal prismatic", "opposite_each_other": ["carboxyl O of C₁₀H₁₂N₂O₈ and carboxyl O of C₁₀H₁₂N₂O₈"], "bonds_to_the_centre": [{"donor": "carboxyl O of C₁₀H₁₂N₂O₈", "B3LYP-D4_lengths_Å": [2.129, 2.135, 2.21, 2.26], "ωB97M-V_bond_orders": [0.17, 0.17, 0.14, 0.12]}, {"donor": "amine N of C₁₀H₁₂N₂O₈", "B3LYP-D4_lengths_Å": [2.264, 2.269], "ωB97M-V_bond_orders": [0.16, 0.16]}, {"donor": "H₂O", "B3LYP-D4_lengths_Å": [2.336], "ωB97M-V_bond_orders": [0.1]}], "ωB97M-V_charges_e": {"Co": 1.37, "C₁₀H₁₂N₂O₈": -3.4, "H₂O": 0.03}, "ωB97M-V_spin_on_the_centre": 2.76, "most_positive_proton": {"on": "O", "ωB97M-V_charge_e": 0.418, "B3LYP-D4_bond_length_Å": 0.97}, "ωB97M-V_levels_eV": {"highest filled": -8.765, "lowest empty": 0.927}, "ωB97M-V_dipole_D": 14.61, "ωB97M-V_SMD_solvation_energy_kJ_per_mol": -790.0, "B3LYP-D4_zero_point_energy_kJ_per_mol": 686.0, "symmetry_number": 2, "searched": {"relaxations by the learned potential": 1980, "constitutions ranked by DFT": 113, "forms that DFT began to relax": 30}, "other_forms": [{"form": "[Co(C₁₀H₁₂N₂O₈)]²⁻", "spin": "quartet", "shape": "octahedral", "donors": {"carboxyl O of C₁₀H₁₂N₂O₈": 4, "amine N of C₁₀H₁₂N₂O₈": 2}, "free_energy_above_it_with_no_outer_waters_kJ_per_mol": {"ωB97M-V": -10.0, "PBE0-D3(BJ)": -16.6, "r²SCAN-D4": -9.9, "LC-ωPBE-D3(BJ)": -20.5}}, {"form": "[Co(C₁₀H₁₂N₂O₈)(H₂O)]²⁻", "spin": "quartet", "shape": "octahedral", "donors": {"carboxyl O of C₁₀H₁₂N₂O₈": 3, "amine N of C₁₀H₁₂N₂O₈": 2, "H₂O": 1}, "free_energy_above_it_with_no_outer_waters_kJ_per_mol": {"ωB97M-V": 3.2, "PBE0-D3(BJ)": -4.4, "r²SCAN-D4": -1.4, "LC-ωPBE-D3(BJ)": -3.9}}], "B3LYP-D4_harmonic_wavenumbers_cm⁻¹": "41 43 47 66 71 87 92 103 116 126 152 170 173 184 194 204 209 214 226 255 256 280 294 328 353 375 377 393 442 442 454 485 499 532 542 581 588 590 627 661 714 720 737 740 847 883 934 939 940 942 974 982 992 1004 1022 1043 1073 1128 1134 1147 1204 1268 1272 1274 1282 1298 1306 1348 1351 1354 1360 1386 1415 1417 1421 1423 1428 1447 1450 1455 1457 1463 1474 1568 1597 1601 1605 1617 3020 3028 3032 3033 3047 3048 3100 3103 3105 3107 3109 3116 3721 3824", "B3LYP-D4_atoms_Å": "Co 0.000 0.000 0.000; O 1.752 0.205 1.412; C 2.251 1.369 1.495; O 3.023 1.765 2.397; C 1.830 2.361 0.407; N 1.333 1.661 -0.782; C 2.430 1.031 -1.528; C 2.038 -0.314 -2.140; O 1.056 -0.922 -1.610; O 2.729 -0.759 -3.084; C 0.516 2.521 -1.659; C -0.873 2.729 -1.085; N -1.540 1.441 -0.823; C -2.592 1.581 0.193; C -2.073 1.373 1.616; O -2.739 1.839 2.566; O -1.012 0.684 1.743; C -2.050 0.798 -2.037; C -2.275 -0.700 -1.808; O -1.635 -1.224 -0.846; O -3.042 -1.313 -2.585; H 1.026 2.978 0.836; H 2.669 3.038 0.166; H 2.828 1.701 -2.309; H 3.265 0.813 -0.846; H 1.005 3.498 -1.823; H 0.448 2.029 -2.639; H -1.472 3.354 -1.771; H -0.810 3.273 -0.132; H -3.107 2.553 0.114; H -3.358 0.805 0.041; H -2.980 1.271 -2.397; H -1.305 0.887 -2.842; O 0.268 -2.009 1.160; H 1.076 -1.716 1.615; H 0.554 -2.723 0.569", "forms_compared_with_outer_waters": {"about": "Each is from its own search, and as DFT left it. Their free energies are by ωB97M-V and the learned potential's vibrations, and are unsure by about 10 kJ/mol. ", "forms": [{"form": "[Co(C₁₀H₁₂N₂O₈)(H₂O)]²⁻", "spin": "quartet", "shape": "capped trigonal prismatic", "donors": {"carboxyl O of C₁₀H₁₂N₂O₈": 4, "amine N of C₁₀H₁₂N₂O₈": 2, "H₂O": 1}, "free_energy_kJ_per_mol": 0}, {"form": "[Co(C₁₀H₁₂N₂O₈)]²⁻", "spin": "quartet", "shape": "octahedral", "donors": {"carboxyl O of C₁₀H₁₂N₂O₈": 4, "amine N of C₁₀H₁₂N₂O₈": 2}, "free_energy_kJ_per_mol": 25}]}, "its_clusters_with_outer_waters": [{"hydrogen_bonds_given_to_the_outer_waters": 2, "hydrogen_bonds_taken_from_them": 12, "ωB97M-V_charge_on_them_e": -0.63, "B3LYP-D4_bonds_to_the_centre_Å": {"carboxyl O of C₁₀H₁₂N₂O₈": [2.113, 2.132, 2.271, 2.317], "amine N of C₁₀H₁₂N₂O₈": [2.281, 2.299], "H₂O": [2.213]}, "ωB97M-V_chemical_potential_less_that_with_no_outer_waters_kJ_per_mol": -50.5}], "the_first_cluster's_B3LYP-D4_atoms_Å": "Co 0.000 0.000 0.000; O 2.008 0.093 1.152; C 2.505 1.255 1.159; O 3.218 1.737 2.077; C 2.177 2.150 -0.028; N 1.419 1.437 -1.060; C 2.293 0.605 -1.895; C 1.577 -0.630 -2.432; O 0.578 -1.049 -1.764; O 2.020 -1.194 -3.457; C 0.615 2.362 -1.883; C -0.618 2.821 -1.126; N -1.426 1.665 -0.693; C -2.263 1.995 0.467; C -1.562 1.744 1.797; O -2.006 2.311 2.828; O -0.595 0.925 1.804; C -2.211 1.101 -1.797; C -2.548 -0.362 -1.550; O -2.007 -0.911 -0.547; O -3.306 -0.956 -2.359; H 1.579 2.984 0.363; H 3.108 2.588 -0.428; H 2.733 1.180 -2.726; H 3.128 0.225 -1.288; H 1.214 3.235 -2.195; H 0.322 1.832 -2.800; H -1.213 3.507 -1.755; H -0.327 3.385 -0.230; H -2.630 3.034 0.428; H -3.151 1.345 0.481; H -3.140 1.671 -1.978; H -1.628 1.141 -2.727; O -0.046 -1.913 1.113; H 0.727 -2.112 1.685; H -0.260 -2.733 0.602; O -3.994 0.204 -4.731; H -3.738 -0.208 -3.867; H -3.785 -0.469 -5.395; O 2.181 1.529 4.673; H 2.606 1.541 3.785; H 1.504 0.816 4.601; O -2.198 -2.156 2.983; H -2.391 -1.329 3.474; H -1.421 -1.955 2.420; O 0.180 -0.250 4.161; H -0.652 -0.250 4.668; H -0.076 0.178 3.305; O 0.216 3.480 4.234; H 0.865 2.772 4.455; H -0.528 3.022 3.789; O -1.059 -2.978 -2.791; H -0.426 -2.280 -2.486; H -1.924 -2.529 -2.766; O 2.359 4.426 2.617; H 1.545 4.194 3.114; H 2.751 3.553 2.403; O 4.049 -0.123 -4.941; H 4.290 -0.826 -5.561; H 3.320 -0.510 -4.393; O -0.954 -4.138 -0.239; H -0.981 -3.819 -1.172; H -1.855 -3.933 0.097; O -3.392 -2.975 0.610; H -2.966 -2.241 0.105; H -3.154 -2.747 1.536; O -2.602 0.189 4.537; H -3.399 0.344 5.064; H -2.457 1.013 4.016; O 2.072 -1.911 2.940; H 1.432 -1.536 3.579; H 2.249 -1.136 2.351"}], "run_times": ["a search by a learned potential (OrbMol-v2, with a cheap continuum), with single points by B3LYP-D4 in C-PCM water in PySCF, 3 runs (3 to 22 atoms): 18 to 286 s each on 8 vCPUs (AMD EPYC).", "relaxation of the likeliest forms by B3LYP-D4 in C-PCM water, in PySCF, 2 runs (22 atoms): 819 to 1,046 s each on 8 vCPUs (AMD EPYC, Intel Xeon).", "a search by a learned potential (OrbMol-v2, with a cheap continuum), with single points and forces by B3LYP-D4 in C-PCM water in PySCF (22 atoms): 264 s on 8 vCPUs (AMD EPYC).", "relaxation of the likeliest forms by B3LYP-D4 in C-PCM water, in PySCF (3 atoms): 17 s on 4 vCPUs (AMD EPYC).", "vibrations by B3LYP-D4 in C-PCM water, in PySCF (3 atoms): 5 s on 4 vCPUs (AMD EPYC).", "def2-TZVPD single points in PySCF, in four functionals in SMD water, and in ωB97M-V also in C-PCM and a vacuum, 5 runs (3 to 19 atoms): 11 to 529 s each on 4 vCPUs (AMD EPYC).", "vibrations by B3LYP-D4 in C-PCM water, in PySCF, 2 runs (16 to 19 atoms): 251 to 388 s each on 16 vCPUs (AMD EPYC, Intel Xeon).", "a search of outer waters by a learned potential (OrbMol-v2, with a cheap continuum), 8 runs (55 to 72 atoms): 884 to 2,137 s each on 32 vCPUs (AMD EPYC, Intel Xeon).", "relaxation with outer waters by B3LYP-D4 in C-PCM water, in PySCF, 3 runs (55 atoms): 1,252 to 1,806 s each on 16 vCPUs (AMD EPYC, Intel Xeon).", "def2-TZVPD single points in PySCF, in three functionals in SMD water, 3 runs (55 atoms): 1,372 to 1,709 s each on 16 vCPUs (AMD EPYC).", "vibrations with outer waters by B3LYP-D4 in C-PCM water, in PySCF, 33 runs (55 to 72 atoms): 1,474 to 5,565 s each on 32 vCPUs (AMD EPYC, Intel Xeon).", "a search by a learned potential (OrbMol-v2, with a cheap continuum), with single points by B3LYP-D4 in C-PCM water in PySCF, 3 runs (32 to 45 atoms): 749 to 2,234 s each on 16 vCPUs (AMD EPYC).", "relaxation of the likeliest forms by B3LYP-D4 in C-PCM water, in PySCF, 3 runs (32 to 36 atoms): 741 to 7,682 s each on 16 vCPUs (AMD EPYC).", "def2-TZVPD single points in PySCF, in four functionals in SMD water, and in ωB97M-V also in C-PCM and a vacuum, 4 runs (32 atoms): 1,135 to 1,642 s each on 8 vCPUs (AMD EPYC).", "vibrations by B3LYP-D4 in C-PCM water, in PySCF, 7 runs (32 to 36 atoms): 958 to 2,146 s each on 32 vCPUs (AMD EPYC, Intel Xeon).", "relaxation with outer waters by B3LYP-D4 in C-PCM water, in PySCF, 7 runs (68 to 72 atoms): 1,056 to 10,085 s each on 32 vCPUs (AMD EPYC, Intel Xeon).", "def2-TZVPD single points in PySCF, in three functionals in SMD water, 5 runs (68 to 72 atoms): 1,332 to 2,257 s each on 60 vCPUs (Intel Xeon).", "relaxation of the likeliest forms by B3LYP-D4 in C-PCM water, in PySCF, 3 runs (39 atoms): 2,163 to 4,760 s each on 32 vCPUs (AMD EPYC, Intel Xeon).", "a search by a learned potential (OrbMol-v2, with a cheap continuum), with single points and forces by B3LYP-D4 in C-PCM water in PySCF, 2 runs (42 to 45 atoms): 3,939 to 5,305 s each on 16 vCPUs (AMD EPYC, Intel Xeon).", "a search by a learned potential (OrbMol-v2, with a cheap continuum and a closed-shell stand-in for the centre), with single points by B3LYP-D4 in C-PCM water in PySCF (45 atoms): 2,303 s on 16 vCPUs (Intel Xeon).", "a search by a learned potential (OrbMol-v2, with a cheap continuum and a closed-shell stand-in for the centre), with single points and forces by B3LYP-D4 in C-PCM water in PySCF, 2 runs (42 to 45 atoms): 4,584 to 4,662 s each on 16 vCPUs (AMD EPYC).", "def2-TZVPD single points in PySCF, in four functionals in SMD water, and in ωB97M-V also in C-PCM and a vacuum, 7 runs (33 to 39 atoms): 1,107 to 2,286 s each on 16 vCPUs (AMD EPYC).", "a search of outer waters by a learned potential (OrbMol-v2, with a cheap continuum), with a closed-shell stand-in for the centre, 2 runs (69 to 72 atoms): 1,840 to 3,084 s each on 32 vCPUs (AMD EPYC)."]}